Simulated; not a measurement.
{"material": "NbH₂ on AlN(000-1)", "family": "contacts to nitride semiconductors", "design": {"semiconductor": "AlN", "face": "(000-1)", "contact": "NbH2"}, "name": "NbH₂ on AlN(000-1)", "semiconductor": "AlN", "semiconductor_face": "(000-1)", "contact": "NbH2", "contact_structure": "relaxed from COD 9009022", "contact_space_group": "Fm-3m", "spin": "none, so any magnetic order is left out", "terminating_element": null, "segregated_element": null, "method": "Periodic cells of alternating semiconductor and contact, each with two interfaces and its own orientation of the contact, which takes the strain. The learned potential PET-MAD chose each cell's endings and arrangement. Our DFT code then relaxed all but the semiconductor's middle in r²SCAN (PAW, 480 eV). A barrier joins r²SCAN's Fermi level to the bulk's HSE06 band edges through the electrostatic potential in that middle, with spin–orbit coupling in the valence edge. It is the named face's, and the interface energy is the mean of that face's and the opposite one's. The interface energy is against the bulk semiconductor and the strained contact, whose strain energy is the learned potential's, at the chemical potentials given, which are in the middle of any range that is left free, and against the pure element for any added atoms. That with no reservoir has each cell at the potentials that favour it least, of those that the two crystals allow. A relaxation has settled once its forces are under 0.12 eV/Å and the next step promises under 0.03 eV, or once they are under 0.35 eV/Å and two steps have gained under 0.03 eV.", "check_against_measurements": {"summary": "This method failed its comparison with measurements on such contacts. Against published electron barriers of 13 contacts on GaN and AlN, it was 1.16 eV off (root mean square), though studies of n-type and p-type layers differ by more than that among themselves. Within one study, the difference between two contacts was 1.00 eV off, which is worse than the 0.42 eV of predicting none. AlGaN₂, BN, most compounds and interface energies are unchecked. That comparison came before the search was made to favour stoichiometric faces, and a rerun of most of its cases was still worse than predicting none. The calculated gaps of GaN and AlN are 3.15 and 5.61 eV, against a measured 3.43 (Liu et al., MRS Proceedings) and 6.02 (Physical Review B 82, 075208, 2010). So these values are this method's, and aren't known to be a real contact's.", "properties": {}}, "notes": ["with one cell, the barrier is that of the arrangement found, and another search could give a different one", "on this polar face the barrier is rough, as the potential's slope in the semiconductor's middle is followed in a straight line to the face", "every interface is clean and at 0 K; the search lets the outer 3 to 4 Å of each crystal mix, which for a reactive metal can take up most or all of the contact, as that may be only 11 Å thick", "the search is short and can miss the lowest arrangement, and the barriers have no image lowering or band bending", "the k-mesh is shifted to leave out the zone's centre, so states at a band's very edge aren't sampled; a negative barrier means that the Fermi level lies in the band, and its size is rough", "VASP supplied the band edges' small steps from the k-mesh to the true extrema, and the spin–orbit shift", "in choosing the cells, any more or less N than a stoichiometric face has was priced at whichever end of the semiconductor's range of chemical potentials favours it least", "the search could add or remove outer atoms, so the element that meets the contact needn't be the one that usually ends this face"], "electron_barrier_eV": 3.65, "hole_barrier_eV": 1.96, "hse06_band_gap_eV": 5.61, "interface_energy_J_per_m2": 1.24, "interface_energy_with_no_reservoir_J_per_m2": 1.43, "values_are": "means over the cells", "cells_without_a_result": 0, "barrier_standard_error_eV": 0.27, "barrier_standard_error_is": "from the 0.27 eV by which such a contact's cells usually scatter", "chemical_potentials_against_the_elements_eV": {"Al": -1.63, "N": -1.63, "Nb": -0.41, "H": -0.2}, "cells": [{"contact_face": "(111)", "contact_strains_percent": [-3.4, -3.4], "area_angstrom2": 25.1, "formula": "H33Al27N27Nb15", "electron_barrier_eV": 3.65, "hole_barrier_eV": 1.96, "interface_energy_J_per_m2": 1.24, "rough_electron_barrier_at_the_opposite_face_eV": 1.15, "k_mesh": [6, 6, 1], "largest_force_eV_per_angstrom": 0.112, "relaxation_settled": true, "thickest_mixed_layer_angstrom": 0.0, "contact_atoms": 48, "contact_atoms_over_3.6_angstrom_from_the_semiconductors": 30, "structure_from_the_learned_potential": {"lattice_angstrom": [[4.659, 2.69, 0.0], [-4.659, 2.69, 0.0], [-0.022, -0.093, 36.961]], "species": ["H", "H", "H", "Nb", "Nb", "Nb", "H", "H", "H", "H", "H", "H", "Al", "Al", "Al", "N", "N", "N", "Al", "Al", "Al", "N", "N", "N", "Al", "Al", "Al", "N", "N", "N", "Al", "Al", "Al", "N", "N", "N", "Al", "Al", "Al", "N", "N", "N", "Al", "Al", "Al", "N", "N", "N", "Al", "Al", "Al", "N", "N", "N", "Al", "Al", "Al", "N", "N", "N", "Al", "Al", "Al", "N", "N", "N", "H", "H", "H", "Nb", "Nb", "Nb", "H", "H", "H", "H", "H", "H", "Nb", "Nb", "Nb", "H", "H", "H", "H", "H", "H", "Nb", "Nb", "Nb", "H", "H", "H", "H", "H", "H", "Nb", "Nb", "Nb", "H", "H", "H"], "cartesian_positions_angstrom": [[-1.545, 0.913, -14.45], [0.008, 3.603, -14.45], [1.561, 0.913, -14.45], [1.559, 2.707, -13.708], [-1.547, 2.707, -13.708], [0.006, 0.017, -13.708], [0.008, 1.807, -12.992], [3.114, 1.807, -12.992], [-3.098, 1.807, -12.992], [1.552, 2.689, -11.838], [-1.554, 2.689, -11.838], [-0.001, 5.379, -11.838], [1.554, 2.692, -10.187], [-1.552, 2.692, -10.187], [0.001, 0.002, -10.187], [1.554, 0.898, -9.662], [-1.552, 0.898, -9.662], [0.0, 3.588, -9.662], [1.553, 0.897, -7.731], [-1.553, 0.898, -7.731], [0.001, 3.588, -7.731], [1.553, 2.69, -7.181], [-1.552, 2.691, -7.181], [-0.0, 0.001, -7.181], [-1.552, 2.69, -5.259], [0.001, 0.001, -5.259], [1.553, 2.69, -5.259], [1.554, 0.896, -4.695], [-1.553, 0.896, -4.695], [-0.0, 3.587, -4.695], [1.553, 0.897, -2.781], [-1.553, 0.897, -2.781], [0.0, 3.586, -2.781], [-1.553, 2.69, -2.193], [0.0, 0.0, -2.193], [1.553, 2.69, -2.193], [-1.553, 2.69, -0.294], [0.0, 0.0, -0.294], [1.553, 2.69, -0.294], [1.553, 0.897, 0.294], [-1.553, 0.897, 0.294], [0.0, 3.586, 0.294], [1.553, 0.897, 2.193], [-1.553, 0.897, 2.193], [0.0, 3.586, 2.193], [-1.553, 2.69, 2.781], [0.0, 0.0, 2.781], [1.553, 2.69, 2.781], [-1.552, 2.689, 4.678], [0.001, -0.001, 4.679], [1.554, 2.69, 4.679], [1.553, 0.896, 5.275], [-1.552, 0.896, 5.275], [0.0, 3.585, 5.275], [-1.553, 0.896, 7.17], [0.0, 3.586, 7.17], [1.554, 0.896, 7.17], [1.553, 2.689, 7.767], [0.0, 5.379, 7.767], [-1.552, 2.689, 7.767], [1.555, 2.687, 9.659], [-4.656, 2.687, 9.659], [-1.551, 2.687, 9.659], [-1.551, 0.893, 10.242], [0.001, 3.583, 10.242], [-3.104, 3.584, 10.242], [0.002, 1.792, 11.837], [3.108, 1.792, 11.837], [-3.103, 1.792, 11.837], [-3.104, 3.584, 12.414], [0.002, 3.584, 12.414], [-1.551, 0.894, 12.414], [-1.551, 2.686, 13.181], [1.555, 2.686, 13.181], [-4.657, 2.686, 13.181], [1.544, 0.891, 14.457], [-1.562, 0.891, 14.457], [-0.009, 3.581, 14.457], [1.542, 2.685, 15.124], [-1.564, 2.685, 15.124], [-0.011, -0.005, 15.124], [-3.116, 1.786, 15.862], [3.096, 1.786, 15.862], [-0.01, 1.786, 15.862], [1.54, 2.671, 17.109], [-1.566, 2.671, 17.109], [-0.013, -0.019, 17.109], [-3.12, 1.775, 17.844], [3.092, 1.775, 17.844], [-0.014, 1.775, 17.844], [1.54, 0.874, 18.581], [-1.566, 0.874, 18.581], [-0.013, 3.564, 18.581], [-3.119, 1.751, 19.813], [3.093, 1.751, 19.813], [-0.013, 1.751, 19.813], [1.538, 0.854, 20.553], [-1.568, 0.854, 20.553], [-0.015, 3.544, 20.553], [1.539, 2.643, 21.241], [-1.567, 2.643, 21.241], [-0.014, -0.047, 21.241]]}, "structure_relaxed_in_r2scan": {"lattice_angstrom": [[4.659, 2.69, 0.0], [-4.659, 2.69, 0.0], [-0.014, 0.003, 36.935]], "species": ["H", "H", "H", "Nb", "Nb", "Nb", "H", "H", "H", "H", "H", "H", "Al", "Al", "Al", "N", "N", "N", "Al", "Al", "Al", "N", "N", "N", "Al", "Al", "Al", "N", "N", "N", "Al", "Al", "Al", "N", "N", "N", "Al", "Al", "Al", "N", "N", "N", "Al", "Al", "Al", "N", "N", "N", "Al", "Al", "Al", "N", "N", "N", "Al", "Al", "Al", "N", "N", "N", "Al", "Al", "Al", "N", "N", "N", "H", "H", "H", "Nb", "Nb", "Nb", "H", "H", "H", "H", "H", "H", "Nb", "Nb", "Nb", "H", "H", "H", "H", "H", "H", "Nb", "Nb", "Nb", "H", "H", "H", "H", "H", "H", "Nb", "Nb", "Nb", "H", "H", "H"], "cartesian_positions_angstrom": [[-1.55, 0.891, -14.457], [0.003, 3.581, -14.457], [1.556, 0.891, -14.457], [1.555, 2.687, -13.746], [-1.551, 2.687, -13.746], [0.002, -0.003, -13.746], [0.002, 1.793, -13.035], [3.108, 1.793, -13.035], [-3.104, 1.793, -13.035], [1.554, 2.698, -11.851], [-1.552, 2.698, -11.85], [0.001, 5.388, -11.85], [1.554, 2.694, -10.225], [-1.551, 2.694, -10.225], [0.001, 0.005, -10.225], [1.555, 0.901, -9.655], [-1.552, 0.901, -9.655], [0.001, 3.591, -9.655], [1.554, 0.901, -7.744], [-1.551, 0.9, -7.744], [0.001, 3.59, -7.744], [1.554, 2.694, -7.172], [-1.553, 2.693, -7.171], [0.002, 0.003, -7.171], [-1.553, 2.692, -5.26], [0.001, 0.001, -5.26], [1.554, 2.693, -5.26], [1.552, 0.9, -4.693], [-1.551, 0.899, -4.692], [0.0, 3.587, -4.692], [1.553, 0.897, -2.781], [-1.553, 0.897, -2.781], [0.0, 3.586, -2.781], [-1.553, 2.69, -2.193], [0.0, 0.0, -2.193], [1.553, 2.69, -2.193], [-1.553, 2.69, -0.294], [0.0, 0.0, -0.294], [1.553, 2.69, -0.294], [1.553, 0.897, 0.294], [-1.553, 0.897, 0.294], [0.0, 3.586, 0.294], [1.553, 0.897, 2.193], [-1.553, 0.897, 2.193], [0.0, 3.586, 2.193], [-1.553, 2.69, 2.781], [0.0, 0.0, 2.781], [1.553, 2.69, 2.781], [-1.554, 2.688, 4.691], [-0.001, -0.002, 4.691], [1.552, 2.688, 4.691], [1.552, 0.895, 5.262], [-1.554, 0.895, 5.261], [-0.001, 3.585, 5.261], [-1.554, 0.893, 7.173], [-0.001, 3.583, 7.173], [1.552, 0.893, 7.173], [1.552, 2.686, 7.75], [-0.001, 5.377, 7.75], [-1.554, 2.686, 7.75], [1.551, 2.686, 9.666], [-4.661, 2.686, 9.666], [-1.555, 2.686, 9.666], [-1.555, 0.892, 10.216], [-0.002, 3.582, 10.216], [-3.108, 3.582, 10.216], [-0.002, 1.787, 11.835], [3.104, 1.787, 11.835], [-3.108, 1.787, 11.835], [-3.109, 3.58, 12.395], [-0.003, 3.58, 12.395], [-1.556, 0.89, 12.395], [-1.556, 2.682, 13.176], [1.55, 2.682, 13.176], [-4.662, 2.682, 13.176], [1.548, 0.887, 14.439], [-1.558, 0.887, 14.439], [-0.005, 3.577, 14.439], [1.548, 2.678, 15.141], [-1.558, 2.678, 15.141], [-0.006, -0.012, 15.141], [-3.112, 1.778, 15.865], [3.1, 1.778, 15.865], [-0.006, 1.778, 15.865], [1.546, 2.672, 17.1], [-1.56, 2.672, 17.1], [-0.007, -0.018, 17.1], [-3.114, 1.772, 17.82], [3.098, 1.772, 17.82], [-0.008, 1.772, 17.82], [1.545, 0.871, 18.568], [-1.561, 0.871, 18.568], [-0.008, 3.561, 18.568], [-3.115, 1.77, 19.798], [3.097, 1.77, 19.798], [-0.009, 1.77, 19.798], [1.544, 0.874, 20.546], [-1.562, 0.874, 20.546], [-0.009, 3.564, 20.546], [1.544, 2.666, 21.237], [-1.562, 2.666, 21.237], [-0.009, -0.024, 21.237]]}}], "notes_on_the_results": {"notes": ["the search could add or remove atoms at the chemical potentials given, as if from a reservoir, and the interface energy includes what that gained; had the two crystals been their only source, with pure elements left over, the same cells would give 1.43 J/m², or less if those elements reacted in turn"]}, "run_times": ["structure search with the learned potential PET-MAD, 2 runs (102 to 224 atoms): 803 to 2,050 s each on 16 vCPUs (AMD EPYC).", "r²SCAN relaxation in our DFT code (102 atoms): 139 s on 16 vCPUs (AMD EPYC).", "r²SCAN single point in our DFT code (102 atoms): 158 s on 16 vCPUs (AMD EPYC)."]}